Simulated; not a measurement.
{"formula": "Cu2HgGeS4", "space_group": "Pmn2_1", "property": "band gap", "method": {"name": "HSE06, without phonons or spin–orbit coupling, but for the values that name the coupling", "program": "dft", "known_error": "In our tests on 80 compounds of Cu or Ag, HSE06 missed the measured gap by 0.35 eV on average, and was usually too narrow."}, "notes": ["The change that spin–orbit coupling makes to the gap is from HSE06 made self-consistent with it.", "The remaining notes are on the crystal's structure and ground state.", "The ground state's two gaps alone don't show whether spin–orbit coupling has inverted the bands."], "values": {"band_gap_eV": 1.19, "gap_type": "direct", "valence_top_at": "Γ", "conduction_bottom_at": "Γ", "least_direct_gap_eV": 1.19, "band_gap_with_spin_orbit_eV": 1.18, "least_direct_gap_with_spin_orbit_eV": 1.18}, "measured": ["Measured: band gap 1.6 eV (high-temperature orthorhombic)."], "structure": {"cell": {"a": 7.705, "b": 6.544, "c": 6.315}, "sites": [["Cu", "4b", 0.2494, 0.17, 0], ["Hg", "2a", 0, 0.3448, 0.4949], ["Ge", "2a", 0, 0.6776, 0.0033], ["S", "2a", 0, 0.3433, 0.0911], ["S", "2a", 0, 0.7089, 0.6479], ["S", "4b", 0.2297, 0.8447, 0.1381]], "relaxed_in": "r²SCAN", "starting_structure": "a calculated one from the Materials Project"}, "ground_state": {"method": "r²SCAN", "program": "dft", "energy_above_hull_meV_per_atom": 1, "band_gap_eV": 0.36, "band_gap_with_spin_orbit_eV": 0.34, "magnetic_order": "none"}, "run_times": {"this_property": ["HSE06 single point with band energies, 3 runs (16 atoms, bands at 1 k-point): from 69 s (3×3×3 k-mesh) to 1.9 min (54 k-points) on 16 vCPUs (AMD EPYC), summing to 4.3 min.", "HSE06+SOC single point (16 atoms, 36 k-points): 12 min on 32 vCPUs (AMD EPYC).", "Together these used 7.5 vCPU-hours."]}}